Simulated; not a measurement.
{"material": "amorphous Nb₀.₈Ta₀.₂O₂.₅ on GaN", "family": "amorphous insulators on GaN and silicon carbide", "design": {"channel": "GaN", "host": "Nb", "guest": "Ta", "share": 0.2, "nitrogen": 0}, "what": "one periodic stack of amorphous Nb₀.₈Ta₀.₂O₂.₅ and GaN(0001), with two interfaces", "formula": "Ga120Nb24Ta6H18N120O84", "method": "Quenched from the melt with the learned potential PET-MAD, and partly relaxed in r²SCAN with the channel's inner planes held. The barriers use this stack's line-up, HSE06 edges for the channel, and dielectric-dependent PBE0 edges for the vibrating glass. The channel is two mirrored halves, whose backs are capped with hydrogen and face each other across a gap.", "check_against_measurements": {"summary": "Barriers for holes were compared with 18 photoemission values from three groups, mostly of simple oxides on GaN. A change of insulator within one group's values was 0.63 eV off, against 1.03 eV for predicting no change, but among the metal oxides alone it was hardly better than predicting no change. Barriers for electrons failed the same check (1.6 eV off, no better than no change), and oxynitrides, the interface's own dipole and the other properties are unchecked.", "properties": {"barrier for holes": {"bar": "missed, with an error in a change of 0.63 eV, where 0.5 was allowed and predicting no change gives 1.03", "least_change_taken_as_resolved": "0.65 eV"}}, "failed": {"barrier for electrons": "an error in a change of 1.63 eV, against a bar of 0.50 and 1.60 for predicting no change"}}, "known_limit": "Against 12 measured cases on GaN and SiC, ten of this method's conduction edges were within about 0.8 eV, as often high as low. MgO's was about 3 eV too low, and that of an oxide of Al and Ti 1.5 eV too high. So a change in the barrier for electrons between insulators was no better than predicting none.", "caveats": ["By our own rule, a cell is partly crystallised if its cations' strongest Bragg peak is over half a perfect crystal's. Glassy ones have 0.15 to 0.4 of it, and some lie between.", "The hybrid's gaps of these glasses can miss those of real films by about 2 eV either way. Silica's is 9.9 eV against a measured 8.9 (Afanas'ev and Stesmans, 2000), and MgO's barriers on GaN are 2.3 eV for holes and 0.1 for electrons, against a measured 1.2 and 2.8 (Supardan and colleagues, 2019)."], "quench_ps": 13.8, "partly_crystallised": false, "strongest_bragg_peak_of_the_cations": 0.306, "barriers_ev": {"electrons": 0.999, "holes": 0.97}, "r2scan_gap_at_one_k_point_ev": 2.428, "largest_force_left_ev_angstrom": 0.454, "structure_from_learned_potential": {"lattice_angstrom": [[9.567, 5.524, 0.0], [-9.567, 5.524, 0.0], [0.0, 0.0, 51.478]], "sites_fractional": [["Ga", 0.9951, 0.4961, 0.5435], ["Ga", 0.1687, 0.835, 0.5432], ["Ga", 0.9988, 0.0019, 0.5445], ["Ga", 0.1596, 0.3277, 0.5467], ["Ga", 0.3362, 0.6637, 0.5434], ["Ga", 0.3264, 0.1646, 0.5422], ["Ga", 0.498, 0.4947, 0.5463], ["Ga", 0.6642, 0.8309, 0.5448], ["Ga", 0.495, 0.0037, 0.546], ["Ga", 0.6643, 0.3358, 0.5439], ["Ga", 0.8386, 0.6743, 0.5476], ["Ga", 0.8274, 0.1635, 0.5443], ["N", 0.1668, 0.6639, 0.5324], ["N", 0.3319, 0.9997, 0.531], ["N", 0.1606, 0.1678, 0.5314], ["N", 0.3303, 0.4933, 0.5334], ["N", 0.4985, 0.8368, 0.5333], ["N", 0.4957, 0.3315, 0.532], ["N", 0.6663, 0.6628, 0.5336], ["N", 0.8279, 0.9971, 0.5322], ["N", 0.6633, 0.1677, 0.533], ["N", 0.8329, 0.5051, 0.5331], ["N", 0.0024, 0.8364, 0.5326], ["N", 0.9955, 0.3302, 0.5325], ["Ga", 0.1668, 0.6663, 0.4944], ["Ga", 0.3336, 0.9998, 0.4939], ["Ga", 0.1653, 0.167, 0.4941], ["Ga", 0.3328, 0.4979, 0.495], ["Ga", 0.5002, 0.8346, 0.4948], ["Ga", 0.4995, 0.3337, 0.4943], ["Ga", 0.667, 0.6656, 0.4953], ["Ga", 0.8326, 0.9994, 0.4945], ["Ga", 0.666, 0.1666, 0.4947], ["Ga", 0.8335, 0.5017, 0.4949], ["Ga", 0.9999, 0.8335, 0.4947], ["Ga", 0.0, 0.3327, 0.4946], ["N", 0.0, 0.5, 0.4822], ["N", 0.1667, 0.8333, 0.4822], ["N", 0.0, 0.0, 0.4822], ["N", 0.1667, 0.3333, 0.4822], ["N", 0.3333, 0.6667, 0.4822], ["N", 0.3333, 0.1667, 0.4822], ["N", 0.5, 0.5, 0.4822], ["N", 0.6667, 0.8333, 0.4822], ["N", 0.5, 0.0, 0.4822], ["N", 0.6667, 0.3333, 0.4822], ["N", 0.8333, 0.6667, 0.4822], ["N", 0.8333, 0.1667, 0.4822], ["Ga", 0.0, 0.5, 0.4441], ["Ga", 0.1667, 0.8333, 0.4441], ["Ga", 0.0, 0.0, 0.4441], ["Ga", 0.1667, 0.3333, 0.4441], ["Ga", 0.3333, 0.6667, 0.4441], ["Ga", 0.3333, 0.1667, 0.4441], ["Ga", 0.5, 0.5, 0.4441], ["Ga", 0.6667, 0.8333, 0.4441], ["Ga", 0.5, 0.0, 0.4441], ["Ga", 0.6667, 0.3333, 0.4441], ["Ga", 0.8333, 0.6667, 0.4441], ["Ga", 0.8333, 0.1667, 0.4441], ["N", 0.1667, 0.6667, 0.4317], ["N", 0.3333, 1.0, 0.4317], ["N", 0.1667, 0.1667, 0.4317], ["N", 0.3333, 0.5, 0.4317], ["N", 0.5, 0.8333, 0.4317], ["N", 0.5, 0.3333, 0.4317], ["N", 0.6667, 0.6667, 0.4317], ["N", 0.8333, 1.0, 0.4317], ["N", 0.6667, 0.1667, 0.4317], ["N", 0.8333, 0.5, 0.4317], ["N", 0.0, 0.8333, 0.4317], ["N", 1.0, 0.3333, 0.4317], ["Ga", 0.1667, 0.6667, 0.3937], ["Ga", 0.3333, 1.0, 0.3937], ["Ga", 0.1667, 0.1667, 0.3937], ["Ga", 0.3333, 0.5, 0.3937], ["Ga", 0.5, 0.8333, 0.3937], ["Ga", 0.5, 0.3333, 0.3937], ["Ga", 0.6667, 0.6667, 0.3937], ["Ga", 0.8333, 1.0, 0.3937], ["Ga", 0.6667, 0.1667, 0.3937], ["Ga", 0.8333, 0.5, 0.3937], ["Ga", 0.0, 0.8333, 0.3937], ["Ga", 1.0, 0.3333, 0.3937], ["N", 0.0, 0.5, 0.3813], ["N", 0.1667, 0.8333, 0.3813], ["N", 0.0, 0.0, 0.3813], ["N", 0.1667, 0.3333, 0.3813], ["N", 0.3333, 0.6667, 0.3813], ["N", 0.3333, 0.1667, 0.3813], ["N", 0.5, 0.5, 0.3813], ["N", 0.6667, 0.8333, 0.3813], ["N", 0.5, 0.0, 0.3813], ["N", 0.6667, 0.3333, 0.3813], ["N", 0.8333, 0.6667, 0.3813], ["N", 0.8333, 0.1667, 0.3813], ["Ga", 0.0, 0.5, 0.3432], ["Ga", 0.1667, 0.8333, 0.3432], ["Ga", 0.0, 0.0, 0.3432], ["Ga", 0.1667, 0.3333, 0.3432], ["Ga", 0.3333, 0.6667, 0.3432], ["Ga", 0.3333, 0.1667, 0.3432], ["Ga", 0.5, 0.5, 0.3432], ["Ga", 0.6667, 0.8333, 0.3432], ["Ga", 0.5, 0.0, 0.3432], ["Ga", 0.6667, 0.3333, 0.3432], ["Ga", 0.8333, 0.6667, 0.3432], ["Ga", 0.8333, 0.1667, 0.3432], ["N", 0.1667, 0.6667, 0.3308], ["N", 0.3333, 1.0, 0.3308], ["N", 0.1667, 0.1667, 0.3308], ["N", 0.3333, 0.5, 0.3308], ["N", 0.5, 0.8333, 0.3308], ["N", 0.5, 0.3333, 0.3308], ["N", 0.6667, 0.6667, 0.3308], ["N", 0.8333, 1.0, 0.3308], ["N", 0.6667, 0.1667, 0.3308], ["N", 0.8333, 0.5, 0.3308], ["N", 0.0, 0.8333, 0.3308], ["N", 1.0, 0.3333, 0.3308], ["H", 0.3333, 1.0, 0.311], ["H", 0.1667, 0.1667, 0.311], ["H", 0.3333, 0.5, 0.311], ["H", 0.5, 0.8333, 0.311], ["H", 0.6667, 0.6667, 0.311], ["H", 0.6667, 0.1667, 0.311], ["H", 0.8333, 0.5, 0.311], ["H", 0.0, 0.8333, 0.311], ["H", 1.0, 0.3333, 0.311], ["Ga", 0.0036, 0.5065, 0.9998], ["Ga", 0.1653, 0.8374, 0.0002], ["Ga", 0.0002, 0.0028, 0.001], ["Ga", 0.1665, 0.3351, 0.9997], ["Ga", 0.3326, 0.6678, 0.9983], ["Ga", 0.3361, 0.1761, 0.997], ["Ga", 0.503, 0.5069, 0.0026], ["Ga", 0.6656, 0.8353, 0.0007], ["Ga", 0.5007, 0.0045, 0.0058], ["Ga", 0.6662, 0.3423, 0.9992], ["Ga", 0.8356, 0.6725, 0.0015], ["Ga", 0.8365, 0.1704, 0.9989], ["N", 0.1716, 0.6727, 0.0124], ["N", 0.3346, 0.0077, 0.0113], ["N", 0.169, 0.1689, 0.012], ["N", 0.3315, 0.5023, 0.0124], ["N", 0.499, 0.8361, 0.0124], ["N", 0.4989, 0.3364, 0.0132], ["N", 0.6698, 0.6731, 0.014], ["N", 0.831, 0.0029, 0.0128], ["N", 0.669, 0.1734, 0.0111], ["N", 0.835, 0.5037, 0.0123], ["N", 0.0019, 0.839, 0.014], ["N", 0.0005, 0.3383, 0.0122], ["Ga", 0.1676, 0.6673, 0.0501], ["Ga", 0.3315, 0.0014, 0.0504], ["Ga", 0.1676, 0.1671, 0.0499], ["Ga", 0.3324, 0.5, 0.0503], ["Ga", 0.4996, 0.8317, 0.0509], ["Ga", 0.4994, 0.3329, 0.0504], ["Ga", 0.6676, 0.6675, 0.0512], ["Ga", 0.8332, 0.0004, 0.0504], ["Ga", 0.6692, 0.1696, 0.0505], ["Ga", 0.8338, 0.5005, 0.0502], ["Ga", 0.0002, 0.8342, 0.051], ["Ga", 0.0005, 0.3343, 0.05], ["N", 0.0, 0.5, 0.0629], ["N", 0.1667, 0.8333, 0.0629], ["N", 0.0, 0.0, 0.0629], ["N", 0.1667, 0.3333, 0.0629], ["N", 0.3333, 0.6667, 0.0629], ["N", 0.3333, 0.1667, 0.0629], ["N", 0.5, 0.5, 0.0629], ["N", 0.6667, 0.8333, 0.0629], ["N", 0.5, 0.0, 0.0629], ["N", 0.6667, 0.3333, 0.0629], ["N", 0.8333, 0.6667, 0.0629], ["N", 0.8333, 0.1667, 0.0629], ["Ga", 0.0, 0.5, 0.1009], ["Ga", 0.1667, 0.8333, 0.1009], ["Ga", 0.0, 0.0, 0.1009], ["Ga", 0.1667, 0.3333, 0.1009], ["Ga", 0.3333, 0.6667, 0.1009], ["Ga", 0.3333, 0.1667, 0.1009], ["Ga", 0.5, 0.5, 0.1009], ["Ga", 0.6667, 0.8333, 0.1009], ["Ga", 0.5, 0.0, 0.1009], ["Ga", 0.6667, 0.3333, 0.1009], ["Ga", 0.8333, 0.6667, 0.1009], ["Ga", 0.8333, 0.1667, 0.1009], ["N", 0.1667, 0.6667, 0.1133], ["N", 0.3333, 1.0, 0.1133], ["N", 0.1667, 0.1667, 0.1133], ["N", 0.3333, 0.5, 0.1133], ["N", 0.5, 0.8333, 0.1133], ["N", 0.5, 0.3333, 0.1133], ["N", 0.6667, 0.6667, 0.1133], ["N", 0.8333, 1.0, 0.1133], ["N", 0.6667, 0.1667, 0.1133], ["N", 0.8333, 0.5, 0.1133], ["N", 0.0, 0.8333, 0.1133], ["N", 1.0, 0.3333, 0.1133], ["Ga", 0.1667, 0.6667, 0.1514], ["Ga", 0.3333, 1.0, 0.1514], ["Ga", 0.1667, 0.1667, 0.1514], ["Ga", 0.3333, 0.5, 0.1514], ["Ga", 0.5, 0.8333, 0.1514], ["Ga", 0.5, 0.3333, 0.1514], ["Ga", 0.6667, 0.6667, 0.1514], ["Ga", 0.8333, 1.0, 0.1514], ["Ga", 0.6667, 0.1667, 0.1514], ["Ga", 0.8333, 0.5, 0.1514], ["Ga", 0.0, 0.8333, 0.1514], ["Ga", 1.0, 0.3333, 0.1514], ["N", 0.0, 0.5, 0.1638], ["N", 0.1667, 0.8333, 0.1638], ["N", 0.0, 0.0, 0.1638], ["N", 0.1667, 0.3333, 0.1638], ["N", 0.3333, 0.6667, 0.1638], ["N", 0.3333, 0.1667, 0.1638], ["N", 0.5, 0.5, 0.1638], ["N", 0.6667, 0.8333, 0.1638], ["N", 0.5, 0.0, 0.1638], ["N", 0.6667, 0.3333, 0.1638], ["N", 0.8333, 0.6667, 0.1638], ["N", 0.8333, 0.1667, 0.1638], ["Ga", 0.0, 0.5, 0.2018], ["Ga", 0.1667, 0.8333, 0.2018], ["Ga", 0.0, 0.0, 0.2018], ["Ga", 0.1667, 0.3333, 0.2018], ["Ga", 0.3333, 0.6667, 0.2018], ["Ga", 0.3333, 0.1667, 0.2018], ["Ga", 0.5, 0.5, 0.2018], ["Ga", 0.6667, 0.8333, 0.2018], ["Ga", 0.5, 0.0, 0.2018], ["Ga", 0.6667, 0.3333, 0.2018], ["Ga", 0.8333, 0.6667, 0.2018], ["Ga", 0.8333, 0.1667, 0.2018], ["N", 0.1667, 0.6667, 0.2142], ["N", 0.3333, 1.0, 0.2142], ["N", 0.1667, 0.1667, 0.2142], ["N", 0.3333, 0.5, 0.2142], ["N", 0.5, 0.8333, 0.2142], ["N", 0.5, 0.3333, 0.2142], ["N", 0.6667, 0.6667, 0.2142], ["N", 0.8333, 1.0, 0.2142], ["N", 0.6667, 0.1667, 0.2142], ["N", 0.8333, 0.5, 0.2142], ["N", 0.0, 0.8333, 0.2142], ["N", 1.0, 0.3333, 0.2142], ["H", 0.3333, 1.0, 0.2341], ["H", 0.1667, 0.1667, 0.2341], ["H", 0.3333, 0.5, 0.2341], ["H", 0.5, 0.8333, 0.2341], ["H", 0.6667, 0.6667, 0.2341], ["H", 0.6667, 0.1667, 0.2341], ["H", 0.8333, 0.5, 0.2341], ["H", 0.0, 0.8333, 0.2341], ["H", 1.0, 0.3333, 0.2341], ["O", 0.5926, 0.4195, 0.9137], ["Nb", 0.5656, 0.3829, 0.6897], ["Nb", 0.6903, 0.6794, 0.8474], ["O", 0.0233, 0.5466, 0.9649], ["O", 0.8528, 0.2718, 0.8465], ["O", 0.3284, 0.638, 0.5805], ["Nb", 0.0001, 0.1895, 0.9427], ["O", 0.6278, 0.4338, 0.6512], ["O", 0.7055, 0.1792, 0.7271], ["O", 0.8931, 0.9905, 0.6235], ["O", 0.6535, 0.8131, 0.9645], ["O", 0.5738, 0.9133, 0.7127], ["O", 0.5347, 0.6766, 0.8613], ["Nb", 0.3486, 0.0604, 0.6016], ["O", 0.9207, 0.7457, 0.6414], ["O", 0.5629, 0.6831, 0.6745], ["O", 0.4885, 0.4856, 0.5832], ["O", 0.9976, 0.2976, 0.9156], ["Nb", 0.8229, 0.8428, 0.9464], ["O", 0.9699, 0.0035, 0.9655], ["O", 0.8352, 0.9853, 0.9228], ["Ta", 0.8791, 0.2861, 0.8059], ["O", 0.4017, 0.3829, 0.6811], ["Nb", 0.5058, 0.3777, 0.9456], ["O", 0.0917, 0.1196, 0.9152], ["O", 0.3836, 0.5299, 0.6341], ["O", 0.545, 0.2006, 0.6898], ["O", 0.7879, 0.4013, 0.8035], ["O", 0.9471, 0.4827, 0.6625], ["Ta", 0.7892, 0.0475, 0.8375], ["O", 0.3115, 0.6783, 0.6708], ["O", 0.7863, 0.6258, 0.768], ["Nb", 0.4626, 0.7985, 0.8727], ["O", 0.4692, 0.7534, 0.9086], ["O", 0.1014, 0.9493, 0.8775], ["O", 0.9043, 0.0967, 0.8724], ["O", 0.3779, 0.5802, 0.7115], ["O", 0.0627, 0.4612, 0.8128], ["O", 0.7675, 0.5523, 0.689], ["Nb", 0.1468, 0.5798, 0.841], ["O", 0.9609, 0.2629, 0.6323], ["O", 0.2009, 0.8235, 0.579], ["Nb", 0.9496, 0.8673, 0.6094], ["O", 0.3193, 0.8433, 0.8772], ["O", 0.6272, 0.7862, 0.5794], ["O", 0.817, 0.1506, 0.5806], ["O", 0.5298, 0.5332, 0.9674], ["O", 0.6767, 0.5307, 0.8679], ["O", 0.7925, 0.1609, 0.6757], ["Nb", 0.7632, 0.6058, 0.9009], ["O", 0.0115, 0.5067, 0.5797], ["O", 0.1128, 0.2895, 0.582], ["Ta", 0.119, 0.7902, 0.8802], ["Nb", 0.9564, 0.1585, 0.6007], ["O", 0.8616, 0.4808, 0.7359], ["O", 0.9593, 0.7631, 0.7224], ["O", 0.952, 0.1637, 0.817], ["O", 0.7063, 0.1085, 0.8113], ["O", 0.6446, 0.3654, 0.9648], ["O", 0.9373, 0.8184, 0.92], ["O", 0.983, 0.3382, 0.7069], ["O", 0.8002, 0.4839, 0.6185], ["O", 0.862, 0.6899, 0.8249], ["Nb", 0.61, 0.4256, 0.6087], ["O", 0.9702, 0.0075, 0.5794], ["O", 0.6136, 0.9621, 0.8617], ["O", 0.1857, 0.6677, 0.6272], ["Nb", 0.3782, 0.8185, 0.6453], ["Nb", 0.1731, 0.6537, 0.5926], ["O", 0.8839, 0.7299, 0.5823], ["O", 0.5882, 0.4303, 0.7232], ["Nb", 0.8325, 0.5626, 0.6524], ["Nb", 0.6247, 0.082, 0.6934], ["O", 0.3629, 0.6692, 0.9635], ["O", 0.3302, 0.9461, 0.6321], ["Nb", 0.9131, 0.3056, 0.8822], ["O", 0.1132, 0.7259, 0.8438], ["O", 0.6849, 0.7158, 0.727], ["Nb", 0.8779, 0.3267, 0.7356], ["O", 0.9218, 0.2909, 0.7693], ["O", 0.5136, 0.963, 0.6665], ["O", 0.472, 0.034, 0.5809], ["O", 0.6547, 0.6276, 0.6187], ["O", 0.143, 0.3078, 0.9644], ["O", 0.6692, 0.6848, 0.9247], ["O", 0.5991, 0.5442, 0.8169], ["Ta", 0.4785, 0.6511, 0.9385], ["O", 0.1389, 0.7385, 0.9154], ["O", 0.8038, 0.7908, 0.8786], ["Ta", 0.5508, 0.7306, 0.7082], ["Nb", 0.3545, 0.523, 0.6696], ["O", 0.3597, 0.2125, 0.9616], ["Nb", 0.5189, 0.6553, 0.6041], ["Ta", 0.757, 0.5561, 0.8018], ["O", 0.1466, 0.8402, 0.9655], ["Nb", 0.0212, 0.684, 0.9446], ["O", 0.1591, 0.3822, 0.6696], ["O", 0.3362, 0.6773, 0.8424], ["O", 0.4658, 0.2401, 0.6171], ["O", 0.8633, 0.7125, 0.9664], ["O", 0.1354, 0.9652, 0.6126], ["O", 0.0797, 0.4861, 0.8725], ["Nb", 0.7994, 0.6247, 0.73], ["O", 0.8529, 0.5552, 0.9264], ["O", 0.2824, 0.1325, 0.5764], ["O", 0.9348, 0.6479, 0.8811], ["O", 0.7592, 0.8709, 0.8308], ["Nb", 0.9723, 0.3299, 0.6669], ["O", 0.4933, 0.7994, 0.6221], ["O", 0.8521, 0.1721, 0.9637], ["Nb", 0.9619, 0.9854, 0.8938], ["O", 0.7762, 0.3143, 0.8948], ["O", 0.6533, 0.3716, 0.5783], ["O", 0.388, 0.471, 0.9282]]}, "structure_after_r2scan": {"lattice_angstrom": [[9.567, 5.524, 0.0], [-9.567, 5.524, 0.0], [0.0, 0.0, 51.478]], "sites_fractional": [["Ga", 0.9978, 0.4963, 0.544], ["Ga", 0.1706, 0.8344, 0.5436], ["Ga", 0.0007, 0.0, 0.5444], ["Ga", 0.1607, 0.3262, 0.5467], ["Ga", 0.3375, 0.663, 0.5439], ["Ga", 0.3281, 0.1636, 0.5426], ["Ga", 0.4995, 0.4941, 0.5466], ["Ga", 0.6659, 0.8299, 0.5453], ["Ga", 0.4967, 0.0031, 0.5461], ["Ga", 0.6663, 0.3355, 0.5442], ["Ga", 0.8406, 0.673, 0.5477], ["Ga", 0.8293, 0.1626, 0.5448], ["N", 0.1689, 0.6639, 0.5324], ["N", 0.3336, 0.9991, 0.5311], ["N", 0.1626, 0.1667, 0.5315], ["N", 0.3315, 0.4927, 0.5336], ["N", 0.5003, 0.8359, 0.5335], ["N", 0.4974, 0.331, 0.5322], ["N", 0.6679, 0.6622, 0.5337], ["N", 0.8296, 0.9962, 0.5324], ["N", 0.6655, 0.1674, 0.5332], ["N", 0.8351, 0.5043, 0.5331], ["N", 0.004, 0.8349, 0.5325], ["N", 0.9969, 0.3296, 0.5327], ["Ga", 0.1671, 0.6664, 0.4945], ["Ga", 0.3337, 0.9998, 0.494], ["Ga", 0.1657, 0.167, 0.4943], ["Ga", 0.3329, 0.4978, 0.4952], ["Ga", 0.5004, 0.8345, 0.4951], ["Ga", 0.4996, 0.3336, 0.4945], ["Ga", 0.6673, 0.6656, 0.4955], ["Ga", 0.8327, 0.9993, 0.4947], ["Ga", 0.6664, 0.1666, 0.4949], ["Ga", 0.8338, 0.5017, 0.495], ["Ga", 0.0002, 0.8334, 0.4947], ["Ga", 0.0, 0.3326, 0.4948], ["N", 0.0, 0.5, 0.4822], ["N", 0.1667, 0.8333, 0.4822], ["N", 0.0, 0.0, 0.4822], ["N", 0.1667, 0.3333, 0.4822], ["N", 0.3333, 0.6667, 0.4822], ["N", 0.3333, 0.1667, 0.4822], ["N", 0.5, 0.5, 0.4822], ["N", 0.6667, 0.8333, 0.4822], ["N", 0.5, 0.0, 0.4822], ["N", 0.6667, 0.3333, 0.4822], ["N", 0.8333, 0.6667, 0.4822], ["N", 0.8333, 0.1667, 0.4822], ["Ga", 0.0, 0.5, 0.4441], ["Ga", 0.1667, 0.8333, 0.4441], ["Ga", 0.0, 0.0, 0.4441], ["Ga", 0.1667, 0.3333, 0.4441], ["Ga", 0.3333, 0.6667, 0.4441], ["Ga", 0.3333, 0.1667, 0.4441], ["Ga", 0.5, 0.5, 0.4441], ["Ga", 0.6667, 0.8333, 0.4441], ["Ga", 0.5, 0.0, 0.4441], ["Ga", 0.6667, 0.3333, 0.4441], ["Ga", 0.8333, 0.6667, 0.4441], ["Ga", 0.8333, 0.1667, 0.4441], ["N", 0.1667, 0.6667, 0.4317], ["N", 0.3333, 1.0, 0.4317], ["N", 0.1667, 0.1667, 0.4317], ["N", 0.3333, 0.5, 0.4317], ["N", 0.5, 0.8333, 0.4317], ["N", 0.5, 0.3333, 0.4317], ["N", 0.6667, 0.6667, 0.4317], ["N", 0.8333, 1.0, 0.4317], ["N", 0.6667, 0.1667, 0.4317], ["N", 0.8333, 0.5, 0.4317], ["N", 0.0, 0.8333, 0.4317], ["N", 1.0, 0.3333, 0.4317], ["Ga", 0.1667, 0.6667, 0.3937], ["Ga", 0.3333, 1.0, 0.3937], ["Ga", 0.1667, 0.1667, 0.3937], ["Ga", 0.3333, 0.5, 0.3937], ["Ga", 0.5, 0.8333, 0.3937], ["Ga", 0.5, 0.3333, 0.3937], ["Ga", 0.6667, 0.6667, 0.3937], ["Ga", 0.8333, 1.0, 0.3937], ["Ga", 0.6667, 0.1667, 0.3937], ["Ga", 0.8333, 0.5, 0.3937], ["Ga", 0.0, 0.8333, 0.3937], ["Ga", 1.0, 0.3333, 0.3937], ["N", 0.0, 0.5, 0.3813], ["N", 0.1667, 0.8333, 0.3813], ["N", 0.0, 0.0, 0.3813], ["N", 0.1667, 0.3333, 0.3813], ["N", 0.3333, 0.6667, 0.3813], ["N", 0.3333, 0.1667, 0.3813], ["N", 0.5, 0.5, 0.3813], ["N", 0.6667, 0.8333, 0.3813], ["N", 0.5, 0.0, 0.3813], ["N", 0.6667, 0.3333, 0.3813], ["N", 0.8333, 0.6667, 0.3813], ["N", 0.8333, 0.1667, 0.3813], ["Ga", 0.0, 0.5, 0.3432], ["Ga", 0.1667, 0.8333, 0.3432], ["Ga", 0.0, 0.0, 0.3432], ["Ga", 0.1667, 0.3333, 0.3432], ["Ga", 0.3333, 0.6667, 0.3432], ["Ga", 0.3333, 0.1667, 0.3432], ["Ga", 0.5, 0.5, 0.3432], ["Ga", 0.6667, 0.8333, 0.3432], ["Ga", 0.5, 0.0, 0.3432], ["Ga", 0.6667, 0.3333, 0.3432], ["Ga", 0.8333, 0.6667, 0.3432], ["Ga", 0.8333, 0.1667, 0.3432], ["N", 0.1667, 0.6667, 0.3308], ["N", 0.3333, 1.0, 0.3308], ["N", 0.1667, 0.1667, 0.3308], ["N", 0.3333, 0.5, 0.3308], ["N", 0.5, 0.8333, 0.3308], ["N", 0.5, 0.3333, 0.3308], ["N", 0.6667, 0.6667, 0.3308], ["N", 0.8333, 1.0, 0.3308], ["N", 0.6667, 0.1667, 0.3308], ["N", 0.8333, 0.5, 0.3308], ["N", 0.0, 0.8333, 0.3308], ["N", 1.0, 0.3333, 0.3308], ["H", 0.3333, 1.0, 0.311], ["H", 0.1667, 0.1667, 0.311], ["H", 0.3333, 0.5, 0.311], ["H", 0.5, 0.8333, 0.311], ["H", 0.6667, 0.6667, 0.311], ["H", 0.6667, 0.1667, 0.311], ["H", 0.8333, 0.5, 0.311], ["H", 0.0, 0.8333, 0.311], ["H", 1.0, 0.3333, 0.311], ["Ga", 0.0019, 0.5064, 0.9995], ["Ga", 0.1653, 0.8365, 0.0], ["Ga", 0.9988, 0.0029, 0.9996], ["Ga", 0.1649, 0.3336, 0.9986], ["Ga", 0.3332, 0.6673, 0.9984], ["Ga", 0.3344, 0.1751, 0.9983], ["Ga", 0.5032, 0.5064, 0.0028], ["Ga", 0.6668, 0.8361, 0.0003], ["Ga", 0.5006, 0.0037, 0.0055], ["Ga", 0.6655, 0.3418, 0.999], ["Ga", 0.8354, 0.673, 0.0014], ["Ga", 0.8358, 0.1698, 0.9983], ["N", 0.1711, 0.6717, 0.0123], ["N", 0.3344, 0.0068, 0.0115], ["N", 0.167, 0.1687, 0.0118], ["N", 0.3303, 0.5002, 0.0122], ["N", 0.4992, 0.8357, 0.0124], ["N", 0.4989, 0.336, 0.0134], ["N", 0.6698, 0.6734, 0.014], ["N", 0.8313, 0.0039, 0.0126], ["N", 0.6691, 0.1732, 0.0109], ["N", 0.8336, 0.5036, 0.0123], ["N", 0.0028, 0.8403, 0.0135], ["N", 0.9998, 0.3378, 0.0116], ["Ga", 0.1675, 0.6671, 0.0499], ["Ga", 0.3315, 0.0011, 0.0505], ["Ga", 0.1666, 0.167, 0.0498], ["Ga", 0.3318, 0.4993, 0.0501], ["Ga", 0.4997, 0.8317, 0.0507], ["Ga", 0.4996, 0.333, 0.0506], ["Ga", 0.6678, 0.6678, 0.0511], ["Ga", 0.8334, 0.0006, 0.0501], ["Ga", 0.6694, 0.1696, 0.0503], ["Ga", 0.8336, 0.5006, 0.0501], ["Ga", 0.0003, 0.8347, 0.0506], ["Ga", 0.0004, 0.3342, 0.0497], ["N", 0.0, 0.5, 0.0629], ["N", 0.1667, 0.8333, 0.0629], ["N", 0.0, 0.0, 0.0629], ["N", 0.1667, 0.3333, 0.0629], ["N", 0.3333, 0.6667, 0.0629], ["N", 0.3333, 0.1667, 0.0629], ["N", 0.5, 0.5, 0.0629], ["N", 0.6667, 0.8333, 0.0629], ["N", 0.5, 0.0, 0.0629], ["N", 0.6667, 0.3333, 0.0629], ["N", 0.8333, 0.6667, 0.0629], ["N", 0.8333, 0.1667, 0.0629], ["Ga", 0.0, 0.5, 0.1009], ["Ga", 0.1667, 0.8333, 0.1009], ["Ga", 0.0, 0.0, 0.1009], ["Ga", 0.1667, 0.3333, 0.1009], ["Ga", 0.3333, 0.6667, 0.1009], ["Ga", 0.3333, 0.1667, 0.1009], ["Ga", 0.5, 0.5, 0.1009], ["Ga", 0.6667, 0.8333, 0.1009], ["Ga", 0.5, 0.0, 0.1009], ["Ga", 0.6667, 0.3333, 0.1009], ["Ga", 0.8333, 0.6667, 0.1009], ["Ga", 0.8333, 0.1667, 0.1009], ["N", 0.1667, 0.6667, 0.1133], ["N", 0.3333, 1.0, 0.1133], ["N", 0.1667, 0.1667, 0.1133], ["N", 0.3333, 0.5, 0.1133], ["N", 0.5, 0.8333, 0.1133], ["N", 0.5, 0.3333, 0.1133], ["N", 0.6667, 0.6667, 0.1133], ["N", 0.8333, 1.0, 0.1133], ["N", 0.6667, 0.1667, 0.1133], ["N", 0.8333, 0.5, 0.1133], ["N", 0.0, 0.8333, 0.1133], ["N", 1.0, 0.3333, 0.1133], ["Ga", 0.1667, 0.6667, 0.1514], ["Ga", 0.3333, 1.0, 0.1514], ["Ga", 0.1667, 0.1667, 0.1514], ["Ga", 0.3333, 0.5, 0.1514], ["Ga", 0.5, 0.8333, 0.1514], ["Ga", 0.5, 0.3333, 0.1514], ["Ga", 0.6667, 0.6667, 0.1514], ["Ga", 0.8333, 1.0, 0.1514], ["Ga", 0.6667, 0.1667, 0.1514], ["Ga", 0.8333, 0.5, 0.1514], ["Ga", 0.0, 0.8333, 0.1514], ["Ga", 1.0, 0.3333, 0.1514], ["N", 0.0, 0.5, 0.1638], ["N", 0.1667, 0.8333, 0.1638], ["N", 0.0, 0.0, 0.1638], ["N", 0.1667, 0.3333, 0.1638], ["N", 0.3333, 0.6667, 0.1638], ["N", 0.3333, 0.1667, 0.1638], ["N", 0.5, 0.5, 0.1638], ["N", 0.6667, 0.8333, 0.1638], ["N", 0.5, 0.0, 0.1638], ["N", 0.6667, 0.3333, 0.1638], ["N", 0.8333, 0.6667, 0.1638], ["N", 0.8333, 0.1667, 0.1638], ["Ga", 0.0, 0.5, 0.2018], ["Ga", 0.1667, 0.8333, 0.2018], ["Ga", 0.0, 0.0, 0.2018], ["Ga", 0.1667, 0.3333, 0.2018], ["Ga", 0.3333, 0.6667, 0.2018], ["Ga", 0.3333, 0.1667, 0.2018], ["Ga", 0.5, 0.5, 0.2018], ["Ga", 0.6667, 0.8333, 0.2018], ["Ga", 0.5, 0.0, 0.2018], ["Ga", 0.6667, 0.3333, 0.2018], ["Ga", 0.8333, 0.6667, 0.2018], ["Ga", 0.8333, 0.1667, 0.2018], ["N", 0.1667, 0.6667, 0.2142], ["N", 0.3333, 1.0, 0.2142], ["N", 0.1667, 0.1667, 0.2142], ["N", 0.3333, 0.5, 0.2142], ["N", 0.5, 0.8333, 0.2142], ["N", 0.5, 0.3333, 0.2142], ["N", 0.6667, 0.6667, 0.2142], ["N", 0.8333, 1.0, 0.2142], ["N", 0.6667, 0.1667, 0.2142], ["N", 0.8333, 0.5, 0.2142], ["N", 0.0, 0.8333, 0.2142], ["N", 1.0, 0.3333, 0.2142], ["H", 0.3333, 1.0, 0.2341], ["H", 0.1667, 0.1667, 0.2341], ["H", 0.3333, 0.5, 0.2341], ["H", 0.5, 0.8333, 0.2341], ["H", 0.6667, 0.6667, 0.2341], ["H", 0.6667, 0.1667, 0.2341], ["H", 0.8333, 0.5, 0.2341], ["H", 0.0, 0.8333, 0.2341], ["H", 1.0, 0.3333, 0.2341], ["O", 0.5703, 0.3795, 0.913], ["Nb", 0.5855, 0.3749, 0.6905], ["Nb", 0.7014, 0.6389, 0.8489], ["O", 0.0094, 0.5425, 0.9647], ["O", 0.9037, 0.271, 0.8533], ["O", 0.3319, 0.6402, 0.5808], ["Nb", 0.9897, 0.1796, 0.9417], ["O", 0.6467, 0.4327, 0.6514], ["O", 0.7161, 0.16, 0.7278], ["O", 0.89, 0.9726, 0.6232], ["O", 0.659, 0.817, 0.9647], ["O", 0.5995, 0.8983, 0.7123], ["O", 0.5538, 0.6543, 0.8651], ["Nb", 0.3538, 0.0585, 0.6022], ["O", 0.9346, 0.7328, 0.641], ["O", 0.5832, 0.6731, 0.6741], ["O", 0.4901, 0.4843, 0.5832], ["O", 0.9813, 0.2868, 0.9128], ["Nb", 0.8171, 0.8282, 0.944], ["O", 0.967, 0.0069, 0.9647], ["O", 0.8582, 0.9839, 0.9206], ["Ta", 0.9034, 0.2636, 0.8086], ["O", 0.4204, 0.3733, 0.6814], ["Nb", 0.4941, 0.3668, 0.9462], ["O", 0.1237, 0.1365, 0.9149], ["O", 0.4005, 0.5203, 0.6345], ["O", 0.571, 0.1969, 0.6896], ["O", 0.8203, 0.3877, 0.8068], ["O", 0.9569, 0.4581, 0.663], ["Ta", 0.8133, 0.0116, 0.8402], ["O", 0.3207, 0.66, 0.6705], ["O", 0.8248, 0.6152, 0.7688], ["Nb", 0.4857, 0.779, 0.8723], ["O", 0.4708, 0.7412, 0.9092], ["O", 0.1147, 0.901, 0.8789], ["O", 0.9317, 0.0258, 0.8697], ["O", 0.4, 0.5691, 0.7111], ["O", 0.0944, 0.4324, 0.8134], ["O", 0.7878, 0.5401, 0.6892], ["Nb", 0.194, 0.5713, 0.8381], ["O", 0.9729, 0.2435, 0.6332], ["O", 0.2032, 0.8235, 0.5793], ["Nb", 0.9553, 0.8574, 0.6101], ["O", 0.3262, 0.81, 0.8761], ["O", 0.6312, 0.7846, 0.58], ["O", 0.8197, 0.1436, 0.581], ["O", 0.5316, 0.5284, 0.9678], ["O", 0.6494, 0.4588, 0.8612], ["O", 0.7995, 0.1367, 0.6754], ["Nb", 0.7458, 0.4964, 0.895], ["O", 0.0195, 0.5087, 0.5799], ["O", 0.1126, 0.2822, 0.5817], ["Ta", 0.1323, 0.7423, 0.8781], ["Nb", 0.9593, 0.1463, 0.6004], ["O", 0.88, 0.4574, 0.7356], ["O", 0.9888, 0.7444, 0.7225], ["O", 0.9714, 0.1382, 0.8193], ["O", 0.7321, 0.1013, 0.8185], ["O", 0.6357, 0.3553, 0.9646], ["O", 0.9763, 0.8374, 0.9242], ["O", 0.9909, 0.3047, 0.7079], ["O", 0.8119, 0.4738, 0.6187], ["O", 0.8773, 0.6676, 0.8277], ["Nb", 0.6223, 0.4228, 0.6099], ["O", 0.9751, 0.9997, 0.5794], ["O", 0.6411, 0.9447, 0.8645], ["O", 0.1865, 0.6612, 0.6285], ["Nb", 0.3807, 0.8073, 0.6464], ["Nb", 0.1782, 0.6554, 0.5935], ["O", 0.889, 0.7225, 0.5823], ["O", 0.6086, 0.42, 0.724], ["Nb", 0.8523, 0.5512, 0.653], ["Nb", 0.6372, 0.0665, 0.694], ["O", 0.3647, 0.6651, 0.9638], ["O", 0.3401, 0.9376, 0.6307], ["Nb", 0.9424, 0.3684, 0.8833], ["O", 0.1299, 0.6961, 0.8403], ["O", 0.714, 0.7025, 0.7261], ["Nb", 0.8905, 0.3003, 0.737], ["O", 0.9222, 0.2575, 0.7715], ["O", 0.5024, 0.9463, 0.6696], ["O", 0.4757, 0.0332, 0.5809], ["O", 0.6681, 0.6251, 0.6181], ["O", 0.1326, 0.3017, 0.9633], ["O", 0.6693, 0.6836, 0.9255], ["O", 0.6217, 0.5218, 0.814], ["Ta", 0.4821, 0.6457, 0.9392], ["O", 0.1341, 0.707, 0.915], ["O", 0.8098, 0.6928, 0.8799], ["Ta", 0.5764, 0.717, 0.7082], ["Nb", 0.3699, 0.5104, 0.6703], ["O", 0.3507, 0.2091, 0.9628], ["Nb", 0.5278, 0.6501, 0.6047], ["Ta", 0.786, 0.539, 0.8025], ["O", 0.1551, 0.8361, 0.9651], ["Nb", 0.0227, 0.6871, 0.9441], ["O", 0.174, 0.3683, 0.6702], ["O", 0.3848, 0.6855, 0.838], ["O", 0.4737, 0.2385, 0.6177], ["O", 0.8643, 0.7127, 0.9666], ["O", 0.1416, 0.9655, 0.6136], ["O", 0.1477, 0.504, 0.8718], ["Nb", 0.828, 0.6115, 0.731], ["O", 0.8476, 0.5635, 0.9258], ["O", 0.2876, 0.1307, 0.5768], ["O", 0.9521, 0.5575, 0.879], ["O", 0.7584, 0.8338, 0.8303], ["Nb", 0.9854, 0.3083, 0.6679], ["O", 0.498, 0.7911, 0.6236], ["O", 0.8468, 0.1705, 0.9625], ["Nb", 0.0132, 0.9809, 0.8974], ["O", 0.7633, 0.3288, 0.8925], ["O", 0.66, 0.3715, 0.5786], ["O", 0.39, 0.4624, 0.9289]]}, "definitions": "The barrier for holes is the channel's valence edge less the insulator's, and that for electrons is the insulator's conduction edge less the channel's. By our own rule, the glass's valence edge passes over one filled level for every 20 anions, which in oxides usually puts it 0.2 to 0.7 eV under the highest, and with nitrogen can put it further. Its conduction edge passes over up to as many empty levels that are spread over fewer than ten atoms.", "run_times": ["r²SCAN and HSE06 on the channel's crystal (4 atoms): 11 s on 16 vCPUs (Intel Xeon).", "melt, quench and vibrations of the glass with PET-MAD, 6 runs (105 atoms): 850 to 2,890 s each on 4 vCPUs (AMD EPYC, Intel Xeon).", "r²SCAN relaxation of the glass in the DFT code, 6 runs (105 atoms): 214 to 764 s each on 16 vCPUs (AMD EPYC, Intel Xeon).", "levels of the glass in the DFT code, once with HSE06 and twice with dielectric-dependent PBE0, 6 runs (105 atoms): 308 to 757 s each on 16 vCPUs (AMD EPYC, Intel Xeon).", "melt and quench of the insulator on the channel with PET-MAD, 10 runs (282 atoms): 651 to 2,253 s each on 16 vCPUs (AMD EPYC, Intel Xeon).", "r²SCAN relaxation of the stack in the DFT code, 10 runs (372 atoms): 413 to 1,036 s each on 16 vCPUs (AMD EPYC, Intel Xeon)."]}